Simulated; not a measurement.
{"formula": "La4MgGe2", "space_group": "Cc", "property": "Bader charges", "method": {"name": "r²SCAN, with Bader's analysis of the density", "program": "our DFT code", "known_error": "In our tests on over 100 crystals, our DFT code's and VASP's mean charges of an element differed by 0.01 e in the median, and by about 0.3 e at most, in perchlorates, where our DFT code's match a calculation with all the electrons."}, "notes": ["Sites are numbered by element in the order of the structure's list, and are given only where an element's atoms differ by 0.05 e or more.", "A Bader charge is not an oxidation state: in a salt it's usually smaller, and in an alloy it also counts how the atoms share the space.", "Our own script averages the atoms' charges, and gives any maximum of the density on a bond between two like atoms of a non-metal or metalloid to those atoms.", "Electrons between the atoms, as in an electride, count as an atom's unless the density has a maximum there."], "structure": {"cell": {"a": 9.734, "b": 12.041, "c": 8.538, "beta": 122.13}, "sites": [["La", "4a", 0, 0.0382, 0], ["La", "4a", 0.0338, 0.4017, 0.226], ["La", "4a", 0.27, 0.3165, 0.7321], ["La", "4a", 0.4049, 0.2179, 0.2669], ["Mg", "4a", 0.284, 0.0564, 0.8886], ["Ge", "4a", 0.1539, 0.1601, 0.3851], ["Ge", "4a", 0.2363, 0.4358, 0.0519]], "relaxed_in": "r²SCAN", "starting_structure": "a calculated one from the Alexandria database"}, "values": {"mean_charges_e": {"La": 1.06, "Mg": -0.2, "Ge": -2.01}, "charges_of_unlike_sites_e": {"La1": 1.01, "La2": 1.11, "La3": 1.16, "La4": 0.95, "Ge1": -2.1, "Ge2": -1.92}, "mean_basin_volumes_Å3": {"La": 28.2, "Mg": 26.7, "Ge": 36.2}}, "ground_state": {"method": "r²SCAN", "program": "our DFT code", "energy_above_hull_meV_per_atom": 112, "magnetic_order": "none"}, "run_times": {"this_property": ["Our DFT code, r²SCAN single point with Bader charges (14 atoms, 216 k-points): 72 s on 16 vCPUs (Intel Xeon)."]}}